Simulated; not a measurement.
{"formula": "LiTlMnBr4", "space_group": "I-4", "property": "band gap", "method": {"name": "HSE06, without phonons or spin–orbit coupling, but for the values that name the coupling", "program": "dft", "known_error": "In our tests on 44 magnetic insulators of 3d metals, HSE06 missed the measured gap, mostly an edge of absorption, by 0.7 eV on average, and was usually too wide."}, "notes": ["Whether the gap is direct is judged in the zone of the magnetic cell, which is twice as large as the crystal's primitive cell and folds its bands.", "Excitations within a partly filled d shell can absorb light far below this gap.", "That is with the moments along c, and is only an estimate, since a magnet's band edges may be other states in the two methods.", "The remaining notes are on the crystal's structure and ground state.", "r²SCAN+U+rVV10 can choose the wrong magnetic order, or give one to a crystal that really has none."], "values": {"band_gap_eV": 4.3, "gap_type": "indirect, but nearly direct", "least_direct_gap_eV": 4.32, "band_gap_with_spin_orbit_eV": 3.88, "sizes_of_the_largest_moments_within_atomic_spheres_μB": {"Mn": 4.47}}, "structure": {"cell": {"a": 7.233, "c": 8.334}, "sites": [["Li", "2a", 0, 0, 0], ["Tl", "2b", 0, 0, 0.5], ["Mn", "2c", 0, 0.5, 0.25], ["Br", "8g", 0.1904, 0.2227, 0.1586]], "relaxed_in": "r²SCAN+U+rVV10 (U = 1.7 eV on Mn)", "starting_structure": "a calculated one from the Alexandria database"}, "ground_state": {"method": "r²SCAN+U+rVV10", "program": "dft", "energy_above_hull_meV_per_atom": 89, "band_gap_eV": 3.69, "band_gap_with_spin_orbit_eV": 3.26, "magnetic_order": "antiferromagnetic"}, "notes_on_the_results": {"notes": ["The gap with spin–orbit coupling is HSE06's, less the 0.42 eV that the coupling takes from the gap in r²SCAN+U+rVV10 on this structure."]}, "run_times": {"this_property": ["HSE06 single point with band energies (14 atoms, 3×3×3 k-mesh, bands at 6 k-points, spin-polarised): 69 s on 16 vCPUs (Intel Xeon)."]}}